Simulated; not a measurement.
{"formula": "KMgRuCl6", "space_group": "P312", "property": "orbital make-up of the electronic states", "method": {"name": "r²SCAN+rVV10, with Löwdin's projections of the states", "program": "our DFT code", "known_error": "In our tests on 61 crystals, our DFT code and VASP agreed within 0.05 eV on a centre and 1 point on a share nine times in ten, but another choice of orbitals often changes a share by 10 to 60% of itself, and typically moves a centre by 0.1 eV, or by 0.3 for an early metal's d and 0.7 for a metal's p."}, "notes": ["Our DFT code projects the states on free atoms' orbitals, made orthogonal by Löwdin's method, and our own script averages over energy, so counts and shares are approximate.", "A shell's centre is the mean energy of the middle 80% of its filled states, over all its element's atoms, and its marks are the means around their 10% and 90% points. Its count includes its share of the bonds, so a formally empty shell has one too.", "Energies are from the valence-band top, and states are counted down to −12 eV, or −17 for K 3p and Cl 3p. A shell may have gaps between its marks, so its centre is a mean and needn't be a level. Weight in a distant band can pull a mark far out, and the centre too.", "The shares of the highest filled and the lowest empty state are means over any states that are degenerate with them. Those within 0.3 eV can differ, since a flatter band nearby can outweigh that state.", "The rest of the states lies in shells that aren't named, such as most elements' outer s, or in no orbital, as between the atoms. Most metals' empty p shells aren't projected on, so their neighbours' counts and shares take in part of that weight.", "The remaining notes are on the crystal's structure and ground state.", "Without a U, the gap in r²SCAN+rVV10 of a compound with moments on an open d shell can be several times too narrow.", "r²SCAN+rVV10 can choose the wrong magnetic order, or give one to a crystal that really has none."], "caution": "The crystal's structure or ground state is in some doubt; see the notes after the results.", "values": {"filled_shells": {"K 3p": {"electrons_per_atom": 6.0, "centre_eV": -12.86, "lower_mark_eV": -12.9, "upper_mark_eV": -12.8}, "Ru 4d": {"electrons_per_atom": 6.5, "centre_eV": -2.27, "lower_mark_eV": -5.0, "upper_mark_eV": -0.1}, "Cl 3p": {"electrons_per_atom": 5.5, "centre_eV": -3.3, "lower_mark_eV": -5.0, "upper_mark_eV": -1.9}}, "shares_within_0.3_eV_of_the_valence_band_top_percent": {"Ru 4d": 72, "Cl 3p": 26, "the rest": 2}, "shares_within_0.3_eV_of_the_conduction_band_bottom_percent": {"Ru 4d": 79, "Cl 3p": 19, "the rest": 3}, "shares_of_the_highest_filled_state_percent": {"Ru 4d": 71, "Cl 3p": 28, "the rest": 2}, "shares_of_the_lowest_empty_state_percent": {"Ru 4d": 79, "Cl 3p": 18, "the rest": 3}}, "structure": {"cell": {"a": 6.279, "c": 6.85}, "sites": [["K", "1a", 0, 0, 0], ["Mg", "1d", "1/3", "2/3", 0.5], ["Ru", "1f", "2/3", "1/3", 0.5], ["Cl", "6l", 0.3731, 0.014, 0.2983]], "relaxed_in": "r²SCAN+rVV10", "starting_structure": "a calculated one from the Alexandria database"}, "ground_state": {"method": "r²SCAN+rVV10", "program": "our DFT code", "energy_above_hull_meV_per_atom": 29, "magnetic_order": "antiferromagnetic", "kind_of_order_is_decided_in_this_method": false}, "notes_on_the_results": {"notes": ["The highest energy at which K 3p holds most of the states is −12.80 eV, and the next band begins 7.35 eV above that.", "The remaining notes are on the crystal's structure and ground state.", "The magnetic order is undecided, since the lowest states are too close to rank with confidence.", "In its magnetic order, a distortion strains the crystal by up to 0.4% and shifts atoms by up to 0.03 Å, which is averaged out in the structure that is given.", "The ground state leaves out spin–orbit coupling, which is strong on Ru, and can change or remove the moments, and with them the order and any gap."]}, "run_times": {"this_property": ["Our DFT code, r²SCAN+rVV10 single point with density of states (36 atoms, 48 k-points, 245-point k-mesh for the density of states, spin-polarised): 12 min on 16 vCPUs (Intel Xeon)."]}}